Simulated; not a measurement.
{"formula": "Cs3PbZn2F9", "space_group": "P-3m1", "property": "spin–orbit splittings at the band edges", "method": {"name": "r²SCAN with spin–orbit coupling", "program": "dft", "known_error": "In our tests on 11 semiconductors with no atom heavier than tellurium, r²SCAN's split-off energies were typically 5% under the measured ones (in Carrier and Wei, arXiv:cond-mat/0403409), while its gaps are usually too narrow, and its spin splittings have had only one test against measurement (Sakano et al., arXiv:1205.3005)."}, "notes": ["The bands, and so the gap, were made self-consistent with spin–orbit coupling, with no atom moved.", "The crystal has an inversion, which with time reversal keeps every level twofold, so no band's spins are split.", "The remaining notes are on the crystal's structure and ground state.", "Without spin–orbit coupling, the gap in r²SCAN of a halide of Tl or Pb is typically about 10% too narrow.", "With spin–orbit coupling a gap in r²SCAN is usually too narrow, so it needn't be nearer the real one than the gap without."], "values": {"r²SCAN_gap_without_the_coupling_eV": 4.55, "r²SCAN_gap_with_the_coupling_eV": 4.06, "valence_top_at": "H", "conduction_bottom_at": "A", "valence_spin_splitting_meV": 0, "valence_spin_splitting_coefficient_α_eV_Å": 0, "conduction_spin_splitting_meV": 0, "conduction_spin_splitting_coefficient_α_eV_Å": 0}, "structure": {"cell": {"a": 6.202, "c": 7.662}, "sites": [["Cs", "1a", 0, 0, 0], ["Cs", "2d", "1/3", "2/3", 0.3271], ["Pb", "1b", 0, 0, 0.5], ["Zn", "2d", "1/3", "2/3", 0.851], ["F", "3e", 0.5, 0, 0], ["F", "6i", 0.1815, 0.8185, 0.6914]], "relaxed_in": "r²SCAN", "starting_structure": "a calculated one from the Alexandria database"}, "ground_state": {"method": "r²SCAN", "program": "dft", "energy_above_hull_meV_per_atom": 17, "magnetic_order": "none"}, "notes_on_the_results": {"notes": ["Without the coupling, neither edge is a threefold level that lies clear of the other bands, so no split-off energy is given."]}, "run_times": {"this_property": ["r²SCAN+SOC single point with band energies (15 atoms, 36 k-points, with a search for the band edges over many further k-points): 18 s on 16 vCPUs (Intel Xeon)."]}}